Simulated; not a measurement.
{"formula": "Ca2Zn4SnGe3", "space_group": "P-4m2", "property": "orbital make-up of the electronic states", "method": {"name": "r²SCAN, with Löwdin's projections of the states", "program": "our DFT code", "known_error": "In our tests on 61 crystals, our DFT code and VASP agreed within 0.05 eV on a centre and 1 point on a share nine times in ten, but another choice of orbitals often changes a share by 10 to 60% of itself, and typically moves a centre by 0.1 eV, or by 0.3 for an early metal's d and 0.7 for a metal's p."}, "notes": ["Our DFT code projects the states on free atoms' orbitals, made orthogonal by Löwdin's method, and our own script averages over energy, so counts and shares are approximate.", "A shell's centre is the mean energy of the middle 80% of its filled states, over all its element's atoms, and its marks are the means around their 10% and 90% points. Its count includes its share of the bonds, so a formally empty shell has one too.", "In our tests against measurement (in arXiv:1505.05245 and arXiv:2007.11150), r²SCAN put the d states of Zn and Cd 1.6 to 3.2 eV too high.", "Energies are from the Fermi level, and states are counted down to −17 eV. A shell may have gaps between its marks, so its centre is a mean and needn't be a level. Weight in a distant band can pull a mark far out, and the centre too.", "Densities of states are of both spins, and are converged to about 5%, except beside narrow peaks and in dips. Those at the Fermi level are averaged over about 0.1 eV, so beside a steep edge they take in its tail.", "The rest of the states lies in shells that aren't named, such as most elements' outer s, or in no orbital, as between the atoms. Most metals' empty p shells aren't projected on, so their neighbours' counts and shares take in part of that weight.", "The empty d shell of Ca is projected on for the shares, and not for the counts.", "The d shell of Ca is wide enough to take in part of the neighbours' states, so its weight at the Fermi level can be too high.", "These states are calculated without spin–orbit coupling, which would split Sn 5p.", "The remaining notes are on the crystal's structure and ground state.", "r²SCAN puts grey tin, the reference for Sn, about 0.1 eV per atom too far below white tin, the metal (against the real difference in Mehl et al., arXiv:2010.07168). So a metal's formation energy can be about 0.1 eV too high for each Sn atom, as our fit to measured intermetallics also finds, with a wide scatter. That changes its energy above the hull only where elemental Sn is a competing phase."], "structure": {"cell": {"a": 4.324, "c": 10.772}, "sites": [["Ca", "2g", 0, 0.5, 0.238], ["Zn", "1a", 0, 0, 0], ["Zn", "1b", 0.5, 0.5, 0], ["Zn", "2g", 0, 0.5, 0.6454], ["Sn", "1c", 0.5, 0.5, 0.5], ["Ge", "1d", 0, 0, 0.5], ["Ge", "2g", 0, 0.5, 0.8683]], "relaxed_in": "r²SCAN", "starting_structure": "a calculated one from the Alexandria database"}, "values": {"filled_shells": {"Zn 3d": {"electrons_per_atom": 10.0, "centre_eV": -8.09, "lower_mark_eV": -8.4, "upper_mark_eV": -7.7}, "Sn 5s": {"electrons_per_atom": 1.6, "centre_eV": -7.76, "lower_mark_eV": -11.2, "upper_mark_eV": -2.6}, "Sn 5p": {"electrons_per_atom": 3.4, "centre_eV": -3.66, "lower_mark_eV": -8.7, "upper_mark_eV": -1.0}, "Ge 4s": {"electrons_per_atom": 1.7, "centre_eV": -8.95, "lower_mark_eV": -11.0, "upper_mark_eV": -3.7}, "Ge 4p": {"electrons_per_atom": 4.0, "centre_eV": -3.23, "lower_mark_eV": -6.9, "upper_mark_eV": -1.0}}, "states_at_the_fermi_level_per_eV_per_atom": 0.15, "mean_states_per_eV_per_atom_in_ranges_from_the_fermi_level": {"−1.5 to 0 eV": 0.25, "−0.3 to 0 eV": 0.1, "0 to 0.3 eV": 0.14, "0 to 1.5 eV": 0.34}, "shares_at_the_fermi_level_percent": {"Ge 4p": 46, "Sn 5p": 16, "Ca 3d": 13, "Ge 4s": 4, "Sn 5s": 2, "Zn 3d": 2, "the rest": 16}, "states_at_the_fermi_level_per_eV_per_atom_of_its_element": {"Ca 3d": 0.1, "Zn 3d": 0.008, "Sn 5s": 0.036, "Sn 5p": 0.24, "Ge 4s": 0.02, "Ge 4p": 0.23}}, "ground_state": {"method": "r²SCAN", "program": "our DFT code", "energy_above_hull_meV_per_atom": 38, "magnetic_order": "none"}, "notes_on_the_results": {"notes": ["Within 1.5 eV of the Fermi level the density of states, per eV and atom and averaged over about 0.1 eV, is highest (0.58) at +1.05 eV. Within 1.5 eV of the Fermi level it is lowest (0.10) at −0.15 eV."]}, "run_times": {"this_property": ["Our DFT code, r²SCAN single point with density of states, 2 runs (10 atoms, 256 k-points, 1,350-point k-mesh for the density of states): 17 to 28 s each on 16 vCPUs (AMD EPYC).", "Of these, the runs added for the analysis of the shells (methods run: r²SCAN) used 4.5 vCPU-minutes.", "Of these, the runs added for the analysis of the Fermi level (methods run: r²SCAN) used 7.5 vCPU-minutes.", "A calculation may also rest on runs that weren't added for it."]}}